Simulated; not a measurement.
{"formula": "Pb2ZrTiO6", "space_group": "I4mm", "property": "Pockels effect", "method": {"name": "r²SCAN perturbation theory for χ⁽²⁾, the Raman tensors, the Born charges and the vibrations at Γ, in a clamped cell at 0 K and at low optical frequency", "program": "The DFT code, with our own scripts for combining those by Veithen, Gonze and Ghosez's formula", "known_error": "In our tests of χ⁽²⁾, from which the electrons' part follows, on 17 crystals with gaps over 1.5 eV in r²SCAN, a main entry was typically 15% from the one measured with infrared light and at worst 3 times it, in NaNO₂, and small entries were far rougher."}, "notes": ["The electrons' response keeps r²SCAN's own gap, which is about 3.2 eV on its k-mesh, though a mesh can miss the band edges. The electrons' part of r doesn't rest on the vibrations, and is given for its own best directions.", "Where a cation has a lone pair, as Pb, Bi and Sn can, r²SCAN can greatly overstate the polar distortion, as it did in PbTiO₃ and Sn₂P₂S₆.", "The values leave out spin–orbit coupling.", "The remaining notes are on the crystal's structure and ground state.", "The gap in r²SCAN is typically 20 to 30% too narrow, by our tests."], "caution": "The crystal's structure or ground state is in some doubt; see the notes after the results.", "values": {"largest_r_pm_per_V": null, "largest_n3r_pm_per_V": null, "largest_n3r_over_the_permittivity_along_the_field_pm_per_V": null, "largest_electrons_part_pm_per_V": 1.54, "refractive_indices_for_light_polarised": {"across c": 2.47, "along c": 2.419}}, "measured": ["Measured on PbZr0.5Ti0.5O3 (alloy, P4mm): refractive index 2.54 (film, ellipsometry at 633 nm)."], "structure": {"cell": {"a": 5.679, "c": 8.428}, "sites": [["Pb", "4b", 0, 0.5, 0], ["Zr", "2a", 0, 0, 0.2235], ["Ti", "2a", 0, 0, 0.7208], ["O", "2a", 0, 0, 0.4527], ["O", "2a", 0, 0, 0.9351], ["O", "8c", 0.2427, 0.2427, 0.6829]], "relaxed_in": "r²SCAN", "starting_structure": "an ordered model of a disordered alloy, made by putting other elements into a structure from the Materials Project or the Crystallography Open Database and relaxing it with the learned potential PET-OMat"}, "ground_state": {"method": "r²SCAN", "program": "dft", "energy_above_hull_meV_per_atom": 31, "magnetic_order": "none"}, "notes_on_the_results": {"notes": ["No r is given. A polar vibration, at 12i cm⁻¹, is too near zero to tell whether the crystal would distort, since for such a vibration a real frequency under 26 cm⁻¹ can't be told from an imaginary one. That vibration's kinetic energy is 56% Pb and 35% O.", "The remaining notes are on the crystal's structure and ground state.", "Another structure of this formula, one from the Materials Project in space group P4mm, lies 10 meV per atom below the crystal."]}, "run_times": {"this_property": ["r²SCAN DFPT Raman tensors and χ⁽²⁾ with their ground state (10 atoms, 3×3×3 k-mesh, 5×5×5 k-mesh for the density and further k-points of its own for the field's response): 21 s on 16 vCPUs (AMD EPYC).", "r²SCAN DFPT Γ-point phonons, permittivity and Born charges with their ground state (10 atoms, 75 k-points, 75-point k-mesh for the density and further k-points of its own for the field's response): 17 s on 16 vCPUs (AMD EPYC).", "r²SCAN DFPT Γ-point phonons with their ground state (10 atoms, 7×7×7 k-mesh): 32 s on 16 vCPUs (AMD EPYC).", "Together these used 19 vCPU-minutes."]}}